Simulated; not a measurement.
{"formula": "Ag2PbCl6", "space_group": "C2/c", "property": "relaxed structure and formation energy", "method": {"name": "r²SCAN+rVV10", "program": "dft"}, "notes": ["The hull is built from a list of measured and predicted phases of these elements, in the same method. Most of those were relaxed by a learned potential and then loosely by DFT, which in a few left the potential's cell as it was.", "In our tests the cohesive energies of 22 transition metals missed by 0.4 eV per atom on average, and a compound carries its elements' errors in proportion.", "Without spin–orbit coupling, which lowers free atoms of Tl, Pb, Bi and Po, the cohesive energy is too high.", "A label such as Cl1 counts that element's sites, in the structure's order.", "The formation energy is relative to fcc Ag, fcc Pb and Cl₂ molecules.", "Our list of phases has no other structure of this formula, so none was compared.", "r²SCAN+rVV10 puts Cu's and Ag's filled d levels too high, so such a compound's gap is typically 1 to 2 eV too narrow, and can close."], "caution": "Some of these results are doubtful; see the notes after them.", "structure": {"cell": {"a": 15.413, "b": 9.785, "c": 6.179, "beta": 100.9}, "sites": [["Ag", "8f", 0.2518, 0.1222, 0.2596], ["Pb", "4e", 0, 0.8255, 0.25], ["Cl", "8f", 0.0945, 0.1362, 0.2002], ["Cl", "8f", 0.092, 0.3979, 0.6453], ["Cl", "8f", 0.2329, 0.1281, 0.7571]], "relaxed_in": "r²SCAN+rVV10", "before_relaxation": {"source": "a calculated one from the Alexandria database", "space_group": "C2/c", "cell": {"a": 15.466, "b": 9.653, "c": 7.587, "beta": 108.88}, "sites": [["Ag", "8f", 0.2459, 0.1248, 0.2264], ["Pb", "4e", 0, 0.82, 0.25], ["Cl", "8f", 0.0847, 0.1631, 0.1545], ["Cl", "8f", 0.0947, 0.4189, 0.71], ["Cl", "8f", 0.2116, 0.1249, 0.7607]]}}, "values": {"formation_energy_eV_per_atom": -0.833, "energy_above_hull_meV_per_atom": 39, "cohesive_energy_eV_per_atom": 2.76, "band_gap_eV": 0.0, "states_at_fermi_level_per_eV_per_atom": 0.14, "unenhanced_sommerfeld_coefficient_mJ_per_K2_per_mol_of_atoms": 0.33, "density_g_per_cm3": 4.61, "volume_Å3_per_atom": 25.42, "magnetic_order": "none", "formation_energy_with_spin_orbit_eV_per_atom": -0.8, "band_gap_with_spin_orbit_eV": 0.0, "states_at_fermi_level_with_spin_orbit_per_eV_per_atom": null, "dimensions_of_bonding": 3, "is_polar": false, "nearest_neighbours_Å": {"Ag–Cl": 2.38, "Pb–Cl": 2.75}, "neighbours": {"Ag": "6 Cl (4 at 2.38 to 2.47 and 2 at 3.06 to 3.14 Å) [AgCl₆ octahedron, uneven bonds, angles 83 to 99°]", "Pb": "4 Cl (2 at 2.75 and 2 at 2.91 Å) [PbCl₄, with angles of 75, 94, 98 and 165°; 2 more Cl at 3.41 Å]", "Cl1": "1 Ag at 2.39 Å and 1 Pb at 2.91 Å (Ag–Cl–Pb 118°)", "Cl2": "1 Ag at 2.38 Å and 1 Pb at 2.75 Å (Ag–Cl–Pb 115°)", "Cl3": "4 Ag (2 at 2.46 to 2.47 and 2 at 3.06 to 3.14 Å, the nearest two 167° apart)"}, "shortest_distances_of_other_pairs_Å": {"Ag–Ag": 3.89}, "lowest_mixture_of_other_formulas": [{"formula": "Ag3Cl5", "space_group": "C2/m", "share_of_atoms": 0.593, "formation_energy_eV_per_atom": -0.621, "structure_is_by_analogy": true}, {"formula": "PbCl2", "space_group": "Pnma", "share_of_atoms": 0.333, "formation_energy_eV_per_atom": -1.464, "structure_is_from": "the Materials Project"}, {"formula": "Cl2", "space_group": "Cmce", "share_of_atoms": 0.074, "formation_energy_eV_per_atom": -0.207, "structure_is_from": "the Materials Project"}], "energy_above_that_mixture_meV_per_atom": 39}, "notes_on_the_results": {"notes": ["DFT reaches this structure both by itself and after a learned potential has taken the relaxation's first steps. No distortion of lower symmetry was looked for, except any that an order of spins or orbitals brings, so the crystal may be unstable against one.", "The values with spin–orbit coupling rest on a further run, with no atom moved. All the others leave it out. In our tests on four compounds of Pb, formation energies lay 0.12 eV per atom below measured enthalpies on average without the coupling, and 0.03 below with it. Its states at the Fermi level have no value with spin–orbit coupling, since the further runs, on their own k-points, don't agree well enough with the ground state.", "The states at the Fermi level are averaged over about 0.1 eV. Its bands overlap so little that this average may be what gives it most of them, so they and the Sommerfeld coefficient are only rough.", "The crystal's relaxation moved far from the starting structure.", "Through its 6 Cl, Ag shares edges with 4 Ag, and corners with 4 Ag (Ag–Cl–Ag 167 to 169°) and 2 Pb. Through its 4 Cl, Pb shares corners with 4 Ag.", "No lower state came from starting with parallel or opposed spins.", "It has no gap, as the valence and conduction bands overlap, by at least 0.05 eV.", "With spin–orbit coupling it has no gap, as the valence and conduction bands overlap by at least 0.05 eV. Without it there is none, as they overlap by at least 0.05 eV. The two overlaps come from different k-points, so a change in them needn't all be the coupling's."], "on_the_method": {"known_error": "On compounds with a large volume per atom in our tests, it missed measured formation enthalpies by 0.06 eV per atom and volumes by 1.7% on average. Its competing phases and elements may have used any of our builds. Put on one zero, their energies agreed within 0.13 meV per atom in nine of ten, but about one magnetic run in fifty ended in another state."}}, "run_times": {"relaxation_and_ground_state": ["The learned potential PET-MAD, first guess at the structure, which DFT may not use (18 atoms): 24 s on 4 vCPUs (Intel Xeon).", "r²SCAN+rVV10 single point, 14 runs: from 8 s (18 atoms, 45 k-points, light settings) to 24 s (18 atoms, 200 k-points) on 16 vCPUs (Intel Xeon), summing to 3.8 min.", "r²SCAN+rVV10 relaxation, 4 runs (18 atoms): from 15 s (45 k-points, 2 steps) to 29 s (45 k-points, 8 steps) on 16 vCPUs (Intel Xeon), summing to 88 s.", "r²SCAN+rVV10 single point with band energies, 3 runs (18 atoms, 120 k-points): from 26 s (bands at 45 k-points) to 62 s (bands at 173 k-points) on 16 vCPUs (Intel Xeon), summing to 2.1 min.", "r²SCAN+rVV10 single point with density of states (18 atoms, 45 k-points, 360-point k-mesh for the density of states): 51 s on 16 vCPUs (Intel Xeon).", "r²SCAN+rVV10+SOC single point with density of states (18 atoms, 45 k-points, 360-point k-mesh for the density of states): 2.1 min on 16 vCPUs (Intel Xeon).", "r²SCAN+rVV10+SOC single point with band energies (18 atoms, 45 k-points, bands at 13 k-points): 49 s on 16 vCPUs (Intel Xeon).", "Together these used 3.0 vCPU-hours."]}}